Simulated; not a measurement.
{"formula": "RuPd3Al4", "space_group": "P4/mmm", "property": "relaxed structure and formation energy", "method": {"name": "r²SCAN", "program": "dft", "known_error": "On alloys and other crystals with few anions or none in our tests, it missed measured formation enthalpies by 0.05 eV per atom and volumes by 1.5% on average. Its competing phases and elements may have used any of our builds. Put on one zero, their energies agreed within 0.13 meV per atom in nine of ten, but about one magnetic run in fifty ended in another state."}, "notes": ["A learned potential took the relaxation's first steps, and DFT finished it. No distortion of lower symmetry was looked for, except any that an order of spins or orbitals brings, so the crystal may be unstable against one.", "The hull is built from a list of measured and predicted phases of these elements, in the same method. Most of those were relaxed by a learned potential and then loosely by DFT, which in a few left the potential's cell as it was.", "In our tests the cohesive energies of 22 transition metals missed by 0.4 eV per atom on average, and a compound carries its elements' errors in proportion.", "The states at the Fermi level are averaged over about 0.1 eV.", "A label such as Pd1 counts that element's sites, in the structure's order.", "The formation energy is relative to hcp Ru, fcc Pd (ferromagnetic in r²SCAN, unlike the real metal; the moments lower that metal by about 10 meV per Pd atom) and fcc Al.", "Our list of phases has no other structure of this formula, so none was compared."], "values": {"formation_energy_eV_per_atom": -0.885, "energy_above_hull_meV_per_atom": 30, "cohesive_energy_eV_per_atom": 5.01, "band_gap_eV": 0.0, "states_at_fermi_level_per_eV_per_atom": 0.29, "unenhanced_sommerfeld_coefficient_mJ_per_K2_per_mol_of_atoms": 0.69, "density_g_per_cm3": 7.86, "volume_Å3_per_atom": 13.94, "magnetic_order": "none", "dimensions_of_bonding": 3, "is_polar": false, "nearest_neighbours_Å": {"Ru–Al": 2.55, "Pd–Al": 2.64}, "neighbours": {"Ru": "8 Al at 2.55 Å, 2 Pd at 3.01 Å and 4 Ru at 3.02 Å", "Pd1": "8 Al at 2.64 Å and 6 Pd (4 at 3.02 and 2 at 3.09 Å)", "Pd2": "8 Al (4 at 2.64 and 4 at 2.68 Å), 1 Ru at 3.01 Å and 5 Pd (4 at 3.02 and 1 at 3.09 Å)", "Al1": "4 Ru at 2.55 Å, 4 Pd at 2.68 Å and 5 Al (1 at 2.79 and 4 at 3.02 Å)", "Al2": "8 Pd at 2.64 Å and 6 Al (4 at 3.02, 1 at 3.09 and 1 at 3.16 Å)"}, "lowest_mixture_of_other_formulas": [{"formula": "PdAl", "space_group": "P2_13", "share_of_atoms": 0.5, "formation_energy_eV_per_atom": -0.926, "structure_is_from": "the Materials Project"}, {"formula": "RuPdAl2", "space_group": "P4/mmm", "share_of_atoms": 0.5, "formation_energy_eV_per_atom": -0.903, "structure_is_from": "Alexandria"}], "energy_above_that_mixture_meV_per_atom": 30}, "structure": {"cell": {"a": 3.024, "c": 12.196}, "sites": [["Ru", "1a", 0, 0, 0], ["Pd", "1b", 0, 0, 0.5], ["Pd", "2g", 0, 0, 0.2468], ["Al", "2h", 0.5, 0.5, 0.1144], ["Al", "2h", 0.5, 0.5, 0.3733]], "relaxed_in": "r²SCAN", "before_relaxation": {"source": "a calculated one from the Alexandria database", "space_group": "P4/mmm", "cell": {"a": 3.049, "c": 12.287}, "sites": [["Ru", "1a", 0, 0, 0], ["Pd", "1b", 0, 0, 0.5], ["Pd", "2g", 0, 0, 0.2467], ["Al", "2h", 0.5, 0.5, 0.1149], ["Al", "2h", 0.5, 0.5, 0.3733]]}}, "notes_on_the_results": {"notes": ["No lower state came from starting with parallel or opposed spins."]}, "run_times": {"relaxation_and_ground_state": ["The learned potential PET-MAD, first guess at the structure, which DFT may not use (8 atoms): 10 s on 4 vCPUs (AMD EPYC).", "r²SCAN single point, 10 runs: from 7 s (8 atoms, 256 k-points, light settings) to 24 s (16 atoms, 128 k-points, spin-polarised, light settings) on 4 vCPUs (AMD EPYC), summing to 2.2 min.", "r²SCAN relaxation (8 atoms, 324 k-points, 6 steps): 18 s on 4 vCPUs (AMD EPYC).", "r²SCAN relaxation (8 atoms, 768 k-points, 4 steps): 9 s on 16 vCPUs (AMD EPYC).", "r²SCAN single point with band energies (8 atoms, 392 k-points, bands at 196 k-points): 16 s on 4 vCPUs (AMD EPYC).", "Together these used 14 vCPU-minutes."]}}